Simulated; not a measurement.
{"material": "amorphous Ca₀.₉Mg₀.₁O₁ on Ga₂AsSb", "family": "amorphous insulators on silicon, germanium and other cubic channels", "design": {"channel": "Ga2AsSb", "host": "Ca", "guest": "Mg", "share": 0.1, "nitrogen": 0}, "what": "one cell of amorphous Ca₀.₉Mg₀.₁O₁", "formula": "Ca51Mg6O57", "method": "Quenched from the melt with the learned potential PET-MAD, which also gave the vibrations, and relaxed with its cell in r²SCAN (our DFT code). The gap with vibrations is from one snapshot, so its difference from the gap at rest is noisy. A gap is at Γ. It passes over one filled level for every 20 anions, and up to as many empty ones that are spread over fewer than ten atoms. Our DFT code is version 0.2.0, and VASP is version 6.6.1, in our patched build r10. PET-MAD gives forces in two ways, as the gradient of its energy and by a quicker direct prediction, which needn't agree with it. This cell was quenched with the gradient, and the glasses in the method's own check against measurements with the direct forces. The optical permittivity is from r²SCAN in VASP.", "check_against_measurements": {"summary": "This method failed its check, against internal photoemission from one group on 12 channels and photoemission from seven groups on silicon. Between channels, a change in the insulator's conduction edge over the channel's valence edge was 0.68 eV off (root mean square), where 0.5 was allowed and predicting no change gives 0.70. A change of insulator was 0.69 eV off for electrons, against 0.64, and 0.87 for holes, against 0.92. Without silica, both were about twice as far off as predicting no change. Against internal photoemission, the conduction edges of insulators other than silica lay 0.5 eV too low on silicon, on average, and 0.5 eV too high on germanium. Barriers for holes were 0.7 eV too high on average, and Al₂O₃'s and HfO₂'s on silicon 0.9 to 2.3 eV too high. Nine of the alloy channels weren't compared, SiGe among them. The channel's gap, which the barrier for electrons subtracts, is unchecked, as are the density, the permittivity and the bonds.", "properties": {}}, "caveats": ["By our own rule, a cell is partly crystallised if its cations' strongest Bragg peak is over half a perfect crystal's. Glassy ones have 0.15 to 0.4 of it, and some lie between.", "The hybrid's gaps of these glasses can miss those of real films by about 2 eV either way. Silica's is 9.9 eV against a measured 8.9 (Afanas'ev and Stesmans, 2000)."], "quench_ps": 13.8, "partly_crystallised": false, "density_g_cm3": 2.929, "optical_permittivity_zz": 3.31, "gap_ev": {"r2scan": 3.433, "hse06": 4.358, "dielectric_dependent_pbe0": 5.538, "dielectric_dependent_pbe0_with_vibrations": 5.416}, "cations": {"Ca": {"anions_around": 5.098, "median_bond_angstrom": 2.342}, "Mg": {"anions_around": 4.0, "median_bond_angstrom": 1.976}}, "largest_force_left_ev_angstrom": 0.038, "structure_from_learned_potential": {"lattice_angstrom": [[12.035, 0.0, 0.0], [0.0, 12.035, 0.0], [0.0, 0.0, 12.035]], "sites_fractional": [["O", 0.9398, 0.1944, 0.3736], ["O", 0.6173, 0.8388, 0.0599], ["Ca", 0.7507, 0.3721, 0.4191], ["Ca", 0.821, 0.4769, 0.9342], ["Ca", 0.4958, 0.4953, 0.6481], ["O", 0.5601, 0.8393, 0.7741], ["O", 0.5072, 0.3337, 0.7408], ["Ca", 0.8862, 0.8994, 0.5976], ["Ca", 0.9667, 0.906, 0.8295], ["O", 0.0843, 0.3869, 0.1711], ["Ca", 0.7551, 0.9884, 0.1038], ["O", 0.262, 0.0252, 0.4108], ["Ca", 0.2015, 0.016, 0.6003], ["Ca", 0.0673, 0.1779, 0.7547], ["Ca", 0.2238, 0.8419, 0.7874], ["Ca", 0.5042, 0.9981, 0.0355], ["Ca", 0.2789, 0.8096, 0.0876], ["O", 0.1, 0.1673, 0.5688], ["Ca", 0.6814, 0.2272, 0.0925], ["O", 0.1575, 0.6667, 0.1233], ["O", 0.6087, 0.6355, 0.6044], ["O", 0.4921, 0.1192, 0.1826], ["Ca", 0.3479, 0.2277, 0.7722], ["Ca", 0.9196, 0.2879, 0.2205], ["O", 0.1904, 0.336, 0.7791], ["O", 0.8725, 0.7217, 0.5084], ["Mg", 0.491, 0.5309, 0.3726], ["Ca", 0.9901, 0.5466, 0.4415], ["O", 0.8227, 0.5516, 0.7701], ["Ca", 0.7816, 0.3905, 0.6902], ["O", 0.7026, 0.5778, 0.0328], ["O", 0.3074, 0.508, 0.6259], ["Ca", 0.0699, 0.0682, 0.3958], ["O", 0.369, 0.8967, 0.94], ["Mg", 0.767, 0.1158, 0.6497], ["Ca", 0.5305, 0.7336, 0.2006], ["Ca", 0.55, 0.2507, 0.5765], ["O", 0.5479, 0.122, 0.4335], ["O", 0.4602, 0.9271, 0.5214], ["O", 0.1386, 0.6783, 0.3864], ["O", 0.7229, 0.9565, 0.2834], ["O", 0.3626, 0.1956, 0.5856], ["Mg", 0.5983, 0.0018, 0.5572], ["Ca", 0.2933, 0.5341, 0.1408], ["Ca", 0.3237, 0.8253, 0.4064], ["O", 0.7543, 0.0006, 0.533], ["Ca", 0.2986, 0.0443, 0.2283], ["O", 0.4223, 0.6515, 0.0783], ["O", 0.7139, 0.2687, 0.2715], ["Ca", 0.7011, 0.4843, 0.1952], ["Ca", 0.0379, 0.4663, 0.7762], ["Ca", 0.8406, 0.828, 0.349], ["Ca", 0.7675, 0.1149, 0.3832], ["O", 0.3532, 0.4437, 0.3065], ["Ca", 0.9682, 0.2922, 0.5291], ["O", 0.0514, 0.6104, 0.6372], ["Ca", 0.4042, 0.2599, 0.0708], ["O", 0.067, 0.9061, 0.6708], ["Mg", 0.8932, 0.6522, 0.6627], ["Ca", 0.7181, 0.9381, 0.8371], ["Ca", 0.0765, 0.7905, 0.2515], ["O", 0.8604, 0.0547, 0.7653], ["Ca", 0.526, 0.2783, 0.301], ["O", 0.1201, 0.4045, 0.4528], ["O", 0.9409, 0.3117, 0.7381], ["O", 0.7385, 0.3109, 0.9218], ["O", 0.2652, 0.7778, 0.6048], ["O", 0.6049, 0.0891, 0.6994], ["O", 0.2138, 0.6493, 0.8269], ["O", 0.8687, 0.4667, 0.2819], ["Ca", 0.7855, 0.7443, 0.0595], ["O", 0.6234, 0.6037, 0.3061], ["Ca", 0.2363, 0.0426, 0.9485], ["Ca", 0.0869, 0.6806, 0.9545], ["Ca", 0.5968, 0.2105, 0.8501], ["Ca", 0.5457, 0.9856, 0.3047], ["O", 0.8319, 0.7934, 0.7467], ["O", 0.8672, 0.1437, 0.1007], ["Ca", 0.1994, 0.3264, 0.2925], ["Ca", 0.9976, 0.549, 0.1608], ["O", 0.3218, 0.4131, 0.9989], ["Ca", 0.2275, 0.3296, 0.5848], ["O", 0.7543, 0.2487, 0.5609], ["Ca", 0.0147, 0.0048, 0.065], ["O", 0.5551, 0.366, 0.1241], ["O", 0.2448, 0.2029, 0.1468], ["O", 0.8647, 0.9025, 0.9867], ["Ca", 0.1464, 0.3155, 0.0129], ["Ca", 0.5276, 0.5019, 0.9952], ["O", 0.4139, 0.6653, 0.4253], ["Ca", 0.8717, 0.1787, 0.9128], ["O", 0.6611, 0.0743, 0.9656], ["O", 0.0009, 0.5127, 0.9636], ["Ca", 0.6733, 0.6753, 0.767], ["O", 0.2673, 0.0417, 0.7664], ["O", 0.9991, 0.9031, 0.4073], ["Ca", 0.4512, 0.9906, 0.7773], ["O", 0.4045, 0.8765, 0.2341], ["Ca", 0.4869, 0.75, 0.9262], ["Mg", 0.3967, 0.0787, 0.4834], ["Mg", 0.2107, 0.6327, 0.6668], ["O", 0.9064, 0.731, 0.2008], ["Ca", 0.7224, 0.612, 0.4706], ["Ca", 0.2623, 0.5524, 0.4386], ["Ca", 0.4643, 0.7531, 0.5987], ["O", 0.0691, 0.1406, 0.9398], ["O", 0.5638, 0.4077, 0.4598], ["O", 0.425, 0.1411, 0.9209], ["Ca", 0.3188, 0.4949, 0.8326], ["O", 0.4973, 0.5844, 0.8265], ["O", 0.1584, 0.9429, 0.1687], ["O", 0.1187, 0.8739, 0.9376], ["O", 0.8475, 0.4753, 0.5365], ["Ca", 0.0787, 0.7763, 0.5306]]}, "structure_after_r2scan": {"lattice_angstrom": [[12.033, -0.366, -0.045], [-0.366, 11.99, 0.257], [-0.045, 0.257, 12.205]], "sites_fractional": [["O", 0.927, 0.1823, 0.3938], ["O", 0.6319, 0.8608, 0.0259], ["Ca", 0.7446, 0.3733, 0.4176], ["Ca", 0.8257, 0.4965, 0.9174], ["Ca", 0.5048, 0.4962, 0.6563], ["O", 0.5564, 0.8524, 0.7543], ["O", 0.4902, 0.3288, 0.7417], ["Ca", 0.8671, 0.8783, 0.6499], ["Ca", 0.9583, 0.9388, 0.8912], ["O", 0.1148, 0.406, 0.1825], ["Ca", 0.7696, 0.018, 0.1244], ["O", 0.267, 0.0182, 0.4123], ["Ca", 0.2151, 0.0441, 0.5878], ["Ca", 0.0649, 0.1735, 0.7526], ["Ca", 0.1761, 0.8411, 0.7311], ["Ca", 0.5053, 0.0041, 0.0522], ["Ca", 0.2984, 0.7957, 0.1005], ["O", 0.1047, 0.1809, 0.5729], ["Ca", 0.7054, 0.2651, 0.0816], ["O", 0.1596, 0.6602, 0.1075], ["O", 0.6011, 0.6561, 0.6095], ["O", 0.461, 0.1166, 0.1915], ["Ca", 0.3394, 0.2114, 0.7723], ["Ca", 0.9182, 0.2878, 0.2441], ["O", 0.2006, 0.3313, 0.7656], ["O", 0.8659, 0.731, 0.519], ["Mg", 0.4941, 0.5213, 0.3832], ["Ca", 0.0027, 0.5365, 0.416], ["O", 0.8138, 0.5609, 0.7474], ["Ca", 0.7855, 0.3807, 0.695], ["O", 0.7164, 0.5859, 0.0247], ["O", 0.3256, 0.5171, 0.6009], ["Ca", 0.0314, 0.047, 0.4447], ["O", 0.38, 0.8879, 0.9531], ["Mg", 0.762, 0.1139, 0.6631], ["Ca", 0.5178, 0.7273, 0.2354], ["Ca", 0.5494, 0.2468, 0.5821], ["O", 0.5471, 0.1465, 0.4235], ["O", 0.4746, 0.9254, 0.5102], ["O", 0.1396, 0.6851, 0.3595], ["O", 0.7115, 0.9574, 0.2928], ["O", 0.3615, 0.1795, 0.5863], ["Mg", 0.5965, 0.954, 0.6178], ["Ca", 0.2883, 0.5208, 0.1405], ["Ca", 0.3065, 0.8236, 0.3976], ["O", 0.7487, 0.9873, 0.5657], ["Ca", 0.2876, 0.0392, 0.2301], ["O", 0.4317, 0.6495, 0.0913], ["O", 0.7192, 0.263, 0.2703], ["Ca", 0.7577, 0.5601, 0.2035], ["Ca", 0.0633, 0.4589, 0.7729], ["Ca", 0.831, 0.824, 0.3407], ["Ca", 0.7455, 0.1123, 0.4098], ["O", 0.3636, 0.4325, 0.3121], ["Ca", 0.97, 0.2961, 0.5338], ["O", 0.0596, 0.5984, 0.6064], ["Ca", 0.3844, 0.2463, 0.0639], ["O", 0.0506, 0.9228, 0.6109], ["Mg", 0.9025, 0.6034, 0.621], ["Ca", 0.6949, 0.9585, 0.8605], ["Ca", 0.0558, 0.7997, 0.2063], ["O", 0.8582, 0.0622, 0.7819], ["Ca", 0.5298, 0.2702, 0.2768], ["O", 0.126, 0.4031, 0.4469], ["O", 0.9484, 0.3111, 0.7338], ["O", 0.7464, 0.3285, 0.8898], ["O", 0.2574, 0.7706, 0.5804], ["O", 0.6019, 0.0904, 0.7203], ["O", 0.2056, 0.609, 0.8009], ["O", 0.8871, 0.4617, 0.2849], ["Ca", 0.7919, 0.769, 0.0314], ["O", 0.6318, 0.6021, 0.318], ["Ca", 0.2195, 0.9944, 0.9449], ["Ca", 0.1069, 0.6634, 0.9345], ["Ca", 0.5868, 0.2219, 0.8613], ["Ca", 0.5361, 0.9868, 0.323], ["O", 0.811, 0.817, 0.8352], ["O", 0.8901, 0.189, 0.0958], ["Ca", 0.2035, 0.3117, 0.3033], ["Ca", 0.0114, 0.5424, 0.1477], ["O", 0.3062, 0.4061, 0.0016], ["Ca", 0.2418, 0.3334, 0.5786], ["O", 0.7529, 0.2457, 0.5655], ["Ca", 0.0399, 0.0678, 0.1114], ["O", 0.5458, 0.3432, 0.095], ["O", 0.2046, 0.1911, 0.1568], ["O", 0.9065, 0.9282, 0.0643], ["Ca", 0.1314, 0.3207, 0.0248], ["Ca", 0.5371, 0.51, 0.0127], ["O", 0.4191, 0.6693, 0.398], ["Ca", 0.8754, 0.1989, 0.9076], ["O", 0.6704, 0.1028, 0.9878], ["O", 0.0086, 0.4886, 0.9583], ["Ca", 0.6728, 0.684, 0.772], ["O", 0.2567, 0.0191, 0.7612], ["O", 0.9995, 0.8983, 0.3493], ["Ca", 0.4346, 0.9848, 0.797], ["O", 0.4065, 0.875, 0.2364], ["Ca", 0.4946, 0.7521, 0.9327], ["Mg", 0.4099, 0.0742, 0.4812], ["Mg", 0.216, 0.6208, 0.6436], ["O", 0.8827, 0.7042, 0.1969], ["Ca", 0.7089, 0.6075, 0.4881], ["Ca", 0.2623, 0.5557, 0.4183], ["Ca", 0.4503, 0.7458, 0.5813], ["O", 0.0671, 0.1201, 0.9331], ["O", 0.5798, 0.4285, 0.4913], ["O", 0.4178, 0.1314, 0.9236], ["Ca", 0.3305, 0.4798, 0.8318], ["O", 0.5047, 0.5835, 0.839], ["O", 0.1771, 0.9344, 0.1251], ["O", 0.1061, 0.8427, 0.8919], ["O", 0.8534, 0.4765, 0.5294], ["Ca", 0.0614, 0.7781, 0.4945]]}, "run_times": ["r²SCAN and HSE06 on the channel's crystal in our DFT code (8 atoms): 91 s on 16 vCPUs (AMD EPYC).", "melt and quench of the insulator on the channel with PET-MAD, 10 runs (258 atoms): 601 to 1,507 s each on 16 vCPUs (AMD EPYC, Intel Xeon).", "r²SCAN relaxation of the stack in our DFT code, 10 runs (258 atoms): 373 to 767 s each on 16 vCPUs (AMD EPYC, Intel Xeon).", "melt, quench and vibrations of the glass with PET-MAD, on its energy's gradient, 6 runs (114 atoms): 2,410 to 3,316 s each on 4 vCPUs (AMD EPYC).", "r²SCAN relaxation of the glass in our DFT code, 6 runs (114 atoms): 103 to 361 s each on 16 vCPUs (AMD EPYC, Intel Xeon).", "levels of the glass in our DFT code, once with HSE06 and twice with dielectric-dependent PBE0, 6 runs (114 atoms): 290 to 635 s each on 16 vCPUs (AMD EPYC, Intel Xeon)."]}